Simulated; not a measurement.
{"material": "amorphous ZrO₂ on monolayer MoTe₂", "family": "amorphous insulators on monolayer channels", "design": {"channel": "MoTe2", "host": "Zr", "guest": "Zr", "share": 0.4, "nitrogen": 0}, "what": "one periodic stack of amorphous ZrO₂ and monolayer MoTe₂, with two interfaces", "formula": "Mo12Zr45H8O94Te24", "method": "A stack is periodic, with one perfect trigonal prismatic sheet of 12 formula units between the two faces of a film of the insulator. The film was melted and quenched alone by the learned potential PET-MAD, with every mass set to 25 u, and four hydrogens on each face, which extra anions balance (two H₂O in an oxide). Restraints kept it within 21 Å, the anions apart, and each hydrogen on an anion near its face. That potential, with D3's dispersion, laid the sheet on the film and set the stack's height. Then r²SCAN+rVV10 relaxed its atoms for up to about eight steps at Γ, and r²SCAN at one other k-point lined up the sheet and the film's middle by the potentials at their atoms. The insulator's edges are medians over 6 cells of the glass alone, which PET-MAD quenched and r²SCAN relaxed. They are from PBE0 with 1/ε∞ of exact exchange, in one snapshot of PET-MAD's zero-point and 300 K vibrations. The sheet is cut from the 2H crystal, as r²SCAN+rVV10 relaxes that. Its edges are the free sheet's in HSE06, each moved as spin–orbit coupling moves r²SCAN's. The code is our DFT code, but for the crystal, the spin–orbit shifts and the glass's ε∞, which are VASP's.", "check_against_measurements": {"summary": "This method failed its check, against 20 barriers for holes by photoemission on MoS₂ and WS₂ of one or more layers. A change of insulator was 1.31 eV off (root mean square), where 0.5 was allowed and predicting no change gives 1.28. The values were 1.0 eV off, and the worst, one each of TiO₂ and ZnO, 2.5 eV. Three changes of channel on silica were 0.95 eV off, against 0.57. Six conduction edges by internal photoemission were from 0.4 eV too low to 1.4 eV too high. These figures are from before hydrogen was tethered to the anions in the melt. The channel's gap, which the barrier for electrons subtracts, is unchecked, as are the density, the permittivity and the bonds.", "properties": {}}, "caveats": ["The barriers rest on the dipoles of the film's faces, which the potential and the assumed amount of hydrogen set, and the standard errors leave that out. The potential feels no long-range field, and nothing keeps a film unpolarised. So a stack's barriers are for the film's middle, between faces whose own can differ by 2 eV. An insulator that is grown on a sheet may meet it quite differently, and its screening of the sheet's gap isn't included.", "A stack has a gap if r²SCAN gives it over 0.3 eV at its one k-point. The others are averaged in, and the mean is unsound if they are the majority.", "By our own rule, a cell is partly crystallised if its cations' strongest Bragg peak is over half a perfect crystal's. Glassy ones have 0.15 to 0.4 of it, and some lie between.", "The hybrid's gaps of these glasses can miss those of real films by about 2 eV either way. Silica's is 9.9 eV against a measured 8.9 (Afanas'ev and Stesmans, 2000).", "The quick quench leaves defects in some films, such as molecules of water, or silicon with under four anions."], "this_stack": {"electron_barrier_ev": 0.711, "hole_barrier_ev": 3.363, "r2scan_gap_at_one_k_point_ev": 1.514}, "mean_of_all_stacks": {"electron_barrier_ev": 1.382, "hole_barrier_ev": 2.693, "percent_with_a_gap": 100.0}, "partly_crystallised": false, "strongest_bragg_peak_of_the_cations": 0.193, "closest_pair_across_without_hydrogen": {"atoms": "Te–O", "angstrom": 3.14}, "hydrogens_on_no_anion": 0, "oxygens_with_two_or_more_hydrogens": 0, "quench_ps": 14.1, "structure_from_learned_potential": {"lattice_angstrom": [[12.271, 0.0, 0.0], [-6.135, 10.627, 0.0], [0.0, 0.0, 24.77]], "sites_fractional": [["Mo", 0.1395, 0.6581, 0.0636], ["Te", 0.8064, 0.3239, 0.9905], ["Te", 0.8078, 0.3247, 0.1355], ["Mo", 0.3059, 0.991, 0.0633], ["Te", 0.973, 0.6584, 0.9915], ["Te", 0.9716, 0.656, 0.1361], ["Mo", 0.1387, 0.1574, 0.063], ["Te", 0.8069, 0.8238, 0.9928], ["Te", 0.8052, 0.8238, 0.1367], ["Mo", 0.3059, 0.4915, 0.0623], ["Te", 0.9722, 0.1566, 0.9903], ["Te", 0.974, 0.159, 0.1359], ["Mo", 0.4733, 0.8248, 0.0635], ["Te", 0.1393, 0.4926, 0.9904], ["Te", 0.14, 0.4905, 0.1356], ["Mo", 0.4745, 0.3249, 0.0623], ["Te", 0.1369, 0.9886, 0.9918], ["Te", 0.1405, 0.9926, 0.1361], ["Mo", 0.639, 0.6566, 0.0638], ["Te", 0.3054, 0.323, 0.9896], ["Te", 0.3077, 0.3253, 0.1336], ["Mo", 0.8067, 0.9916, 0.0642], ["Te", 0.4737, 0.6585, 0.9905], ["Te", 0.4717, 0.6567, 0.1355], ["Mo", 0.6408, 0.1573, 0.0636], ["Te", 0.306, 0.824, 0.9906], ["Te", 0.3065, 0.8251, 0.1358], ["Mo", 0.806, 0.4908, 0.0632], ["Te", 0.4743, 0.1568, 0.991], ["Te", 0.4737, 0.1584, 0.1352], ["Mo", 0.9725, 0.8238, 0.065], ["Te", 0.6406, 0.4919, 0.9899], ["Te", 0.6395, 0.4899, 0.1358], ["Mo", 0.9741, 0.3247, 0.0629], ["Te", 0.6401, 0.9905, 0.991], ["Te", 0.6398, 0.9908, 0.1368], ["Zr", 0.5264, 0.2562, 0.4662], ["O", 0.807, 0.8497, 0.8683], ["O", 0.965, 0.5092, 0.4425], ["O", 0.4443, 0.3899, 0.7191], ["O", 0.7977, 0.7224, 0.5867], ["O", 0.4638, 0.7716, 0.3631], ["O", 0.9925, 0.6885, 0.3655], ["Zr", 0.8945, 0.0011, 0.3832], ["O", 0.2765, 0.9339, 0.7958], ["O", 0.5532, 0.047, 0.7834], ["Zr", 0.3851, 0.7791, 0.6455], ["O", 0.107, 0.7289, 0.8709], ["Zr", 0.771, 0.4136, 0.393], ["O", 0.3064, 0.7619, 0.4532], ["O", 0.059, 0.3028, 0.7518], ["O", 0.821, 0.2693, 0.4306], ["O", 0.1833, 0.9018, 0.4078], ["O", 0.4701, 0.39, 0.4674], ["O", 0.0126, 0.7139, 0.4972], ["O", 0.38, 0.7308, 0.5622], ["O", 0.5393, 0.6189, 0.5904], ["O", 0.8387, 0.8074, 0.7578], ["Zr", 0.3196, 0.6334, 0.4015], ["O", 0.3464, 0.1047, 0.4644], ["Zr", 0.1413, 0.2428, 0.3352], ["O", 0.9694, 0.1918, 0.362], ["O", 0.3268, 0.4289, 0.5315], ["Zr", 0.2399, 0.0964, 0.8249], ["O", 0.2537, 0.141, 0.6138], ["O", 0.5908, 0.166, 0.5252], ["O", 0.9274, 0.5815, 0.5971], ["Zr", 0.4392, 0.8786, 0.5094], ["O", 0.0965, 0.9225, 0.5595], ["O", 0.656, 0.4429, 0.6002], ["Zr", 0.0092, 0.5751, 0.3159], ["Zr", 0.5131, 0.4607, 0.5483], ["O", 0.6983, 0.5369, 0.3907], ["O", 0.957, 0.9573, 0.6777], ["O", 0.2979, 0.9077, 0.544], ["O", 0.4972, 0.9575, 0.6296], ["O", 0.1913, 0.4101, 0.3748], ["O", 0.6323, 0.3563, 0.8047], ["O", 0.024, 0.4484, 0.6607], ["O", 0.9929, 0.7722, 0.6509], ["O", 0.3877, 0.1688, 0.765], ["O", 0.2954, 0.0507, 0.8918], ["Zr", 0.2347, 0.5474, 0.5495], ["O", 0.8605, 0.3492, 0.5366], ["Zr", 0.6635, 0.783, 0.545], ["O", 0.4249, 0.5397, 0.4096], ["Zr", 0.4427, 0.7214, 0.7692], ["Zr", 0.6952, 0.0316, 0.6203], ["Zr", 0.8097, 0.4567, 0.787], ["O", 0.0037, 0.9974, 0.4468], ["O", 0.932, 0.4013, 0.3464], ["O", 0.0571, 0.9449, 0.8046], ["Zr", 0.407, 0.0155, 0.7361], ["O", 0.4004, 0.3854, 0.6201], ["Zr", 0.196, 0.7434, 0.8031], ["O", 0.7416, 0.887, 0.6237], ["Zr", 0.2133, 0.2771, 0.5849], ["O", 0.2655, 0.241, 0.3921], ["Zr", 0.4837, 0.3783, 0.7981], ["Zr", 0.0717, 0.9042, 0.7234], ["O", 0.7321, 0.8085, 0.3954], ["O", 0.2213, 0.5101, 0.4671], ["O", 0.0633, 0.7392, 0.7478], ["Zr", 0.6111, 0.8865, 0.4052], ["O", 0.1764, 0.2791, 0.2594], ["Zr", 0.7277, 0.0938, 0.7719], ["Zr", 0.9747, 0.3185, 0.8202], ["O", 0.843, 0.1386, 0.5501], ["O", 0.1823, 0.2963, 0.6671], ["O", 0.1477, 0.5887, 0.742], ["Zr", 0.9246, 0.9928, 0.8255], ["Zr", 0.2799, 0.07, 0.5437], ["O", 0.3688, 0.8216, 0.728], ["O", 0.1947, 0.1709, 0.5081], ["O", 0.1947, 0.7298, 0.6376], ["Zr", 0.9737, 0.0999, 0.507], ["O", 0.848, 0.9111, 0.5294], ["Zr", 0.036, 0.6196, 0.6851], ["O", 0.7179, 0.4206, 0.4785], ["O", 0.334, 0.7118, 0.8284], ["O", 0.0897, 0.1251, 0.8619], ["O", 0.8925, 0.1654, 0.6535], ["O", 0.159, 0.6154, 0.3708], ["Zr", 0.8888, 0.5161, 0.515], ["O", 0.0659, 0.2664, 0.4631], ["Zr", 0.6183, 0.6207, 0.4228], ["O", 0.5521, 0.56, 0.8178], ["Zr", 0.1767, 0.4582, 0.7038], ["O", 0.1176, 0.3563, 0.8713], ["O", 0.8073, 0.4903, 0.3096], ["Zr", 0.588, 0.2508, 0.6031], ["O", 0.8441, 0.527, 0.7069], ["Zr", 0.1768, 0.0539, 0.4185], ["O", 0.0688, 0.0481, 0.3479], ["O", 0.5665, 0.9996, 0.4496], ["Zr", 0.7351, 0.1463, 0.4882], ["O", 0.3543, 0.5428, 0.7388], ["O", 0.5149, 0.7402, 0.6836], ["Zr", 0.0158, 0.3728, 0.413], ["Zr", 0.1097, 0.723, 0.4272], ["O", 0.4779, 0.1768, 0.6665], ["O", 0.8191, 0.6046, 0.8257], ["Zr", 0.7275, 0.8468, 0.7076], ["O", 0.1595, 0.1181, 0.7344], ["Zr", 0.4686, 0.5468, 0.6692], ["O", 0.6295, 0.8099, 0.7817], ["O", 0.6776, 0.991, 0.7013], ["O", 0.8546, 0.1332, 0.8393], ["O", 0.6026, 0.2634, 0.3951], ["O", 0.7251, 0.2179, 0.6243], ["O", 0.4538, 0.2542, 0.5508], ["Zr", 0.2849, 0.3754, 0.4489], ["Zr", 0.0176, 0.1458, 0.6981], ["Zr", 0.1043, 0.7587, 0.5724], ["O", 0.1019, 0.3607, 0.5734], ["O", 0.8703, 0.0345, 0.7529], ["O", 0.9519, 0.4643, 0.8305], ["Zr", 0.9263, 0.3115, 0.6035], ["O", 0.3351, 0.2817, 0.8425], ["O", 0.6461, 0.6216, 0.5019], ["O", 0.7376, 0.9944, 0.3402], ["O", 0.6181, 0.9345, 0.5477], ["O", 0.8122, 0.0419, 0.4483], ["Zr", 0.3274, 0.2081, 0.6892], ["Zr", 0.731, 0.6998, 0.819], ["O", 0.1012, 0.6277, 0.2472], ["O", 0.0303, 0.1049, 0.5864], ["Zr", 0.7844, 0.6019, 0.6421], ["O", 0.2451, 0.9828, 0.6917], ["O", 0.1088, 0.5967, 0.5418], ["O", 0.8142, 0.2767, 0.7661], ["O", 0.2964, 0.5561, 0.6373], ["O", 0.6638, 0.6404, 0.6872], ["Zr", 0.9401, 0.904, 0.5984], ["O", 0.5517, 0.7704, 0.4723], ["H", 0.7599, 0.0804, 0.3329], ["H", 0.1699, 0.6911, 0.2266], ["H", 0.2191, 0.3038, 0.2252], ["H", 0.7731, 0.546, 0.3104], ["H", 0.2047, 0.4211, 0.8734], ["H", 0.0176, 0.6978, 0.87], ["H", 0.1133, 0.2123, 0.8711], ["H", 0.2861, 0.9681, 0.8922]]}, "structure_after_r2scan": {"lattice_angstrom": [[12.271, 0.0, 0.0], [-6.135, 10.627, 0.0], [0.0, 0.0, 24.77]], "sites_fractional": [["Mo", 0.1024, 0.6397, 0.0626], ["Te", 0.7829, 0.3189, 0.9949], ["Te", 0.784, 0.3193, 0.1293], ["Mo", 0.2832, 0.0005, 0.0622], ["Te", 0.9488, 0.6536, 0.9875], ["Te", 0.9478, 0.6509, 0.138], ["Mo", 0.1021, 0.1385, 0.0624], ["Te", 0.7815, 0.8183, 0.9977], ["Te", 0.7816, 0.8186, 0.1308], ["Mo", 0.2827, 0.5003, 0.0617], ["Te", 0.9485, 0.1508, 0.9874], ["Te", 0.9503, 0.1536, 0.1379], ["Mo", 0.4636, 0.8194, 0.0626], ["Te", 0.1157, 0.4883, 0.9869], ["Te", 0.1162, 0.4853, 0.1373], ["Mo", 0.4645, 0.3194, 0.062], ["Te", 0.1135, 0.9839, 0.9877], ["Te", 0.1168, 0.9868, 0.1381], ["Mo", 0.6014, 0.6378, 0.0634], ["Te", 0.2829, 0.3188, 0.9948], ["Te", 0.2839, 0.32, 0.1272], ["Mo", 0.7825, 0.9994, 0.0635], ["Te", 0.4507, 0.6533, 0.9869], ["Te", 0.4478, 0.6519, 0.1379], ["Mo", 0.6036, 0.1394, 0.0627], ["Te", 0.2833, 0.8201, 0.9954], ["Te", 0.2828, 0.8199, 0.1289], ["Mo", 0.7825, 0.4987, 0.0623], ["Te", 0.4511, 0.153, 0.9869], ["Te", 0.4501, 0.1531, 0.1376], ["Mo", 0.9622, 0.8188, 0.0638], ["Te", 0.6168, 0.4869, 0.9869], ["Te", 0.6164, 0.4847, 0.1379], ["Mo", 0.9637, 0.3194, 0.0619], ["Te", 0.617, 0.9861, 0.9873], ["Te", 0.6157, 0.9859, 0.1382], ["Zr", 0.5314, 0.2645, 0.4649], ["O", 0.8256, 0.8337, 0.8717], ["O", 0.9686, 0.5126, 0.4463], ["O", 0.4536, 0.3987, 0.7191], ["O", 0.8052, 0.7275, 0.5871], ["O", 0.4675, 0.7783, 0.3652], ["O", 0.9937, 0.6875, 0.3695], ["Zr", 0.9003, 0.0078, 0.3826], ["O", 0.2713, 0.9389, 0.7788], ["O", 0.5473, 0.0344, 0.7775], ["Zr", 0.388, 0.7744, 0.6471], ["O", 0.1103, 0.7302, 0.862], ["Zr", 0.7812, 0.4216, 0.3945], ["O", 0.3072, 0.763, 0.4536], ["O", 0.0684, 0.2997, 0.755], ["O", 0.8329, 0.2786, 0.4342], ["O", 0.178, 0.9023, 0.416], ["O", 0.4761, 0.3983, 0.4666], ["O", 0.0131, 0.7167, 0.5009], ["O", 0.3804, 0.7324, 0.5633], ["O", 0.5443, 0.6251, 0.5919], ["O", 0.8347, 0.8018, 0.7623], ["Zr", 0.3227, 0.6359, 0.4011], ["O", 0.355, 0.1098, 0.465], ["Zr", 0.1483, 0.2462, 0.3344], ["O", 0.976, 0.1967, 0.3619], ["O", 0.3315, 0.4342, 0.5319], ["Zr", 0.2496, 0.0913, 0.8189], ["O", 0.2612, 0.1509, 0.6112], ["O", 0.5938, 0.1698, 0.524], ["O", 0.9361, 0.5821, 0.6005], ["Zr", 0.4428, 0.8791, 0.5087], ["O", 0.1069, 0.9304, 0.5591], ["O", 0.6683, 0.457, 0.5984], ["Zr", 0.0126, 0.5821, 0.316], ["Zr", 0.5187, 0.4672, 0.5487], ["O", 0.7036, 0.5406, 0.3916], ["O", 0.968, 0.9574, 0.6787], ["O", 0.3081, 0.913, 0.5462], ["O", 0.4983, 0.9622, 0.6454], ["O", 0.1988, 0.4146, 0.3747], ["O", 0.642, 0.3469, 0.8032], ["O", 0.0335, 0.4438, 0.6616], ["O", 0.0043, 0.7786, 0.647], ["O", 0.4056, 0.1735, 0.7564], ["O", 0.2859, 0.0254, 0.8842], ["Zr", 0.2367, 0.5505, 0.5497], ["O", 0.8465, 0.3492, 0.5447], ["Zr", 0.6685, 0.7877, 0.5473], ["O", 0.4294, 0.5461, 0.411], ["Zr", 0.4547, 0.7328, 0.7721], ["Zr", 0.6992, 0.0328, 0.6253], ["Zr", 0.8189, 0.4373, 0.787], ["O", 0.0043, 0.0021, 0.4474], ["O", 0.9343, 0.4073, 0.3488], ["O", 0.0638, 0.9453, 0.7967], ["Zr", 0.4232, 0.0208, 0.7212], ["O", 0.4063, 0.3906, 0.6208], ["Zr", 0.2069, 0.7515, 0.7966], ["O", 0.7514, 0.8911, 0.6256], ["Zr", 0.2173, 0.2829, 0.5848], ["O", 0.272, 0.246, 0.3926], ["Zr", 0.4967, 0.3742, 0.7965], ["Zr", 0.0995, 0.9103, 0.7179], ["O", 0.7336, 0.8111, 0.3973], ["O", 0.2231, 0.5133, 0.4671], ["O", 0.0681, 0.7383, 0.7423], ["Zr", 0.617, 0.8914, 0.4064], ["O", 0.1813, 0.279, 0.2589], ["Zr", 0.7215, 0.0697, 0.7791], ["Zr", 0.9749, 0.2968, 0.826], ["O", 0.8474, 0.143, 0.5494], ["O", 0.1848, 0.3012, 0.6664], ["O", 0.1386, 0.5787, 0.7456], ["Zr", 0.9287, 0.9789, 0.8263], ["Zr", 0.2906, 0.0754, 0.5448], ["O", 0.3609, 0.8088, 0.7274], ["O", 0.2029, 0.1756, 0.5055], ["O", 0.1984, 0.725, 0.6376], ["Zr", 0.9765, 0.1051, 0.5068], ["O", 0.8506, 0.9161, 0.53], ["Zr", 0.0378, 0.6111, 0.6836], ["O", 0.7218, 0.4259, 0.4802], ["O", 0.3448, 0.7262, 0.8287], ["O", 0.1003, 0.1209, 0.8554], ["O", 0.9026, 0.1626, 0.6534], ["O", 0.1564, 0.6111, 0.3733], ["Zr", 0.8921, 0.5204, 0.5186], ["O", 0.0731, 0.2712, 0.4621], ["Zr", 0.6223, 0.6228, 0.4231], ["O", 0.5687, 0.559, 0.8144], ["Zr", 0.184, 0.4571, 0.7092], ["O", 0.1262, 0.3482, 0.8719], ["O", 0.8111, 0.4945, 0.3105], ["Zr", 0.6115, 0.2671, 0.5974], ["O", 0.8484, 0.5212, 0.7064], ["Zr", 0.1804, 0.0606, 0.4222], ["O", 0.0747, 0.0522, 0.35], ["O", 0.5716, 0.0038, 0.4513], ["Zr", 0.74, 0.1525, 0.4886], ["O", 0.3624, 0.551, 0.7414], ["O", 0.5256, 0.7464, 0.6865], ["Zr", 0.0262, 0.383, 0.4128], ["Zr", 0.1108, 0.7226, 0.4312], ["O", 0.4933, 0.1903, 0.6582], ["O", 0.8402, 0.5932, 0.8235], ["Zr", 0.7356, 0.8486, 0.7099], ["O", 0.1792, 0.1226, 0.7286], ["Zr", 0.4757, 0.5529, 0.671], ["O", 0.6416, 0.8401, 0.7848], ["O", 0.6909, 0.9938, 0.7035], ["O", 0.8535, 0.1106, 0.844], ["O", 0.614, 0.27, 0.396], ["O", 0.7296, 0.214, 0.6282], ["O", 0.4669, 0.2678, 0.5498], ["Zr", 0.2884, 0.3783, 0.4491], ["Zr", 0.0264, 0.1454, 0.7016], ["Zr", 0.1119, 0.7658, 0.5746], ["O", 0.1036, 0.3632, 0.5711], ["O", 0.8807, 0.0334, 0.754], ["O", 0.9408, 0.4327, 0.8391], ["Zr", 0.9303, 0.3084, 0.6059], ["O", 0.3514, 0.2748, 0.8406], ["O", 0.6489, 0.6287, 0.5025], ["O", 0.7407, 0.9952, 0.3404], ["O", 0.6122, 0.9335, 0.5548], ["O", 0.8149, 0.0472, 0.4482], ["Zr", 0.3462, 0.2218, 0.6846], ["Zr", 0.7499, 0.6851, 0.8229], ["O", 0.1132, 0.6526, 0.2513], ["O", 0.0374, 0.1085, 0.5842], ["Zr", 0.7937, 0.6088, 0.6438], ["O", 0.2619, 0.9846, 0.6774], ["O", 0.1104, 0.599, 0.5413], ["O", 0.8176, 0.2548, 0.7695], ["O", 0.3037, 0.5596, 0.6401], ["O", 0.6721, 0.6454, 0.6872], ["Zr", 0.9473, 0.9097, 0.5986], ["O", 0.5542, 0.7797, 0.475], ["H", 0.7581, 0.0773, 0.3285], ["H", 0.1741, 0.7115, 0.2263], ["H", 0.2207, 0.2949, 0.2237], ["H", 0.7725, 0.5464, 0.3093], ["H", 0.2076, 0.4148, 0.8826], ["H", 0.0194, 0.6873, 0.8645], ["H", 0.1261, 0.2051, 0.8696], ["H", 0.2561, 0.9379, 0.892]]}, "definitions": "The barrier for holes is the channel's valence edge less the insulator's, and that for electrons is the insulator's conduction edge less the channel's. By our own rule, the glass's valence edge passes over one filled level for every 20 anions, which in oxides usually puts it 0.2 to 0.7 eV under the highest, and with nitrogen can put it further. Its conduction edge passes over up to as many empty levels that are spread over fewer than ten atoms.", "run_times": ["r²SCAN and HSE06 on the channel in our DFT code, 2 runs (3 to 12 atoms): 17 to 235 s each on 16 vCPUs (AMD EPYC, Intel Xeon).", "melt, quench and vibrations of the glass with PET-MAD, 6 runs (99 atoms): 888 to 1,535 s each on 4 vCPUs (AMD EPYC, Intel Xeon).", "r²SCAN relaxation of the glass in our DFT code, 6 runs (99 atoms): 70 to 394 s each on 16 vCPUs (AMD EPYC, Intel Xeon).", "levels of the glass in our DFT code, once with HSE06 and twice with dielectric-dependent PBE0, 6 runs (99 atoms): 195 to 486 s each on 16 vCPUs (AMD EPYC, Intel Xeon).", "melt and quench of the film with PET-MAD, 16 runs (147 atoms): 2,416 to 3,222 s each on 4 vCPUs (AMD EPYC).", "relaxation of the sheet on the film with PET-MAD and D3, 16 runs (183 atoms): 358 to 767 s each on 4 vCPUs (AMD EPYC).", "r²SCAN+rVV10 relaxation of the stack in our DFT code, 16 runs (183 atoms): 97 to 179 s each on 16 vCPUs (AMD EPYC)."]}